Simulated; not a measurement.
{"formula": "TlBi2MnO6", "space_group": "P1", "property": "relaxed structure and formation energy", "method": {"name": "r²SCAN+U (U = 1.7 eV on Mn)", "program": "dft", "known_error": "On oxides and halides with a U in our tests, it missed measured formation enthalpies by 0.03 eV per atom and volumes by 1% on average. Its competing phases and elements may have used any of our builds. Put on one zero, their energies agreed within 0.13 meV per atom in nine of ten, but about one magnetic run in fifty ended in another state."}, "notes": ["A learned potential took the relaxation's first steps, and DFT finished it. No distortion of lower symmetry was looked for, except any that an order of spins or orbitals brings, so the crystal may be unstable against one.", "The values with spin–orbit coupling rest on a further run, with no atom moved and the spins started along c. All the others leave it out. In our tests on four compounds of Pb, formation energies lay 0.12 eV per atom below measured enthalpies on average without the coupling, and 0.03 below with it.", "The hull is built from a list of measured and predicted phases of these elements, in the same method. Most of those were relaxed by a learned potential and then loosely by DFT, which in a few left the potential's cell as it was.", "The energies of the metals with a U, and of O₂, F₂ and Cl₂, each have a shift that is fitted to measured formation enthalpies.", "A label such as Bi1 counts that element's sites, in the structure's order.", "Our list of phases has no other structure of this formula, so none was compared.", "Its gap is called direct or indirect in the zone of the magnetic cell, which is twice as large as the crystal's primitive cell and folds its bands.", "In our tests on oxides, the gap in r²SCAN with a U missed measured ones by 0.5 eV on average, and was about as often too wide as too narrow.", "r²SCAN+U can choose the wrong magnetic order, or give one to a crystal that really has none."], "caution": "Some of these results are doubtful; see the notes after them.", "values": {"formation_energy_eV_per_atom": -1.354, "energy_above_hull_meV_per_atom": 78, "band_gap_eV": 1.25, "gap_is_direct": false, "least_direct_gap_eV": 1.34, "density_g_per_cm3": 9.01, "volume_Å3_per_atom": 14.26, "magnetic_order": "antiferromagnetic", "kind_of_order_is_decided_in_this_method": true, "net_moment_μB_per_formula_unit": 0.0, "formation_energy_with_spin_orbit_eV_per_atom": -1.256, "band_gap_with_spin_orbit_eV": 1.22, "dimensions_of_bonding": 3, "is_polar": true, "nearest_neighbours_Å": {"Mn–O": 1.93, "Tl–O": 2.15, "Bi–O": 2.18}, "neighbours": {"Tl": "6 O at 2.15 to 2.43 Å [TlO₆ octahedron, uneven bonds, angles 74 to 111°]", "Bi1": "6 O (3 at 2.19 to 2.24 and 3 at 2.54 to 2.85 Å) [2 more O at 3.40 to 3.49 Å]", "Bi2": "6 O (5 at 2.18 to 2.42 and 1 at 2.81 Å)", "Mn": "6 O (4 at 1.93 to 1.98 and 2 at 2.31 Å) [MnO₆ octahedron, uneven bonds, angles 78 to 104°]", "O1": "1 Tl at 2.15 Å, 2 Bi at 2.24 and 2.42 Å and 1 Mn at 2.31 Å", "O2 and O3": "1 Mn at 1.93 to 1.98 Å, 2 Bi (1 at 2.18 to 2.19 and 1 at 2.81 to 2.85 Å) and 1 Tl at 2.20 to 2.42 Å", "O4 and O5": "1 Mn at 1.94 Å, 1 Tl at 2.19 to 2.32 Å and 2 Bi at 2.33 to 2.58 Å", "O6": "2 Bi at 2.24 and 2.33 Å, 1 Mn at 2.31 Å and 1 Tl at 2.43 Å"}, "shortest_distances_of_other_pairs_Å": {"Bi–Mn": 3.13, "Tl–Bi": 3.23, "Bi–Bi": 3.87, "Tl–Mn": 3.91}, "lowest_mixture_of_other_formulas": [{"formula": "BiMn2O5", "space_group": "Pbam", "share_of_atoms": 0.4, "formation_energy_eV_per_atom": -1.814, "structure_is_from": "the Materials Project"}, {"formula": "Bi2O3", "space_group": "P2_1/c", "share_of_atoms": 0.312, "formation_energy_eV_per_atom": -1.373, "structure_is_from": "the Materials Project"}, {"formula": "Tl2O3", "space_group": "Ia-3", "share_of_atoms": 0.188, "formation_energy_eV_per_atom": -0.872, "structure_is_from": "the Materials Project"}, {"formula": "TlBiO2", "space_group": "I-4", "share_of_atoms": 0.1, "formation_energy_eV_per_atom": -1.146, "structure_is_from": "our own calculations"}], "energy_above_that_mixture_meV_per_atom": 78}, "structure": {"cell": {"a": 5.563, "b": 5.965, "c": 5.804, "alpha": 118.97, "beta": 90.63, "gamma": 117.46}, "sites": [["Tl", "1a", 0, 0, 0], ["Bi", "1a", 0.2555, 0.538, 0.8139], ["Bi", "1a", 0.7886, 0.5606, 0.3351], ["Mn", "1a", 0.494, 0.9613, 0.4595], ["O", "1a", 0.1412, 0.4611, 0.1481], ["O", "1a", 0.1961, -0.0287, 0.6242], ["O", "1a", 0.3419, -0.0246, 0.1595], ["O", "1a", 0.6261, 0.8354, 0.6586], ["O", "1a", 0.7107, 0.8481, 0.2162], ["O", "1a", 0.8367, 0.471, 0.6772]], "relaxed_in": "r²SCAN+U (U = 1.7 eV on Mn)", "before_relaxation": {"source": "a calculated one from the Alexandria database", "space_group": "P1", "cell": {"a": 5.724, "b": 5.897, "c": 5.957, "alpha": 119.37, "beta": 90.51, "gamma": 117.97}, "sites": [["Tl", "1a", 0, 0, 0], ["Bi", "1a", 0.2728, 0.5482, 0.8224], ["Bi", "1a", 0.7885, 0.5642, 0.3411], ["Mn", "1a", 0.4909, 0.9711, 0.4604], ["O", "1a", 0.1343, 0.4733, 0.1514], ["O", "1a", 0.2085, 0.013, 0.6359], ["O", "1a", 0.3605, 0.018, 0.1778], ["O", "1a", 0.6201, 0.8369, 0.6535], ["O", "1a", 0.6884, 0.8337, 0.1964], ["O", "1a", 0.8472, 0.4833, 0.6773]]}}, "notes_on_the_results": {"notes": ["Through its 6 O, Tl shares a face with 1 Bi, edges with 3 Bi, and corners with 3 Bi and 6 Mn. Through its 6 O, Bi1 shares a face with 1 Mn, edges with 3 Tl, and corners with 6 Bi (Bi–O–Bi 114 to 129°) and 3 Mn. Through its 6 O, Bi2 shares a face with 1 Tl, edges with 3 Mn, and corners with 3 Tl and 6 Bi (Bi–O–Bi 114 to 129°). Through its 6 O, Mn shares a face with 1 Bi, edges with 3 Bi, and corners with 6 Tl and 3 Bi.", "The formation energy is relative to hcp Tl, rhombohedral Bi, Mn's fitted energy and O₂'s fitted energy.", "Occupations of the d shells' natural orbitals, out of 1 for each spin, with U = 1.7 eV on Mn: Mn, majority 0.99 × 3, 0.97, 0.48 and minority 0.24, 0.13, 0.09, 0.07 × 2.", "The electrons with a U may settle in several states, and this is the lowest that a search found in this cell."]}, "run_times": {"relaxation_and_ground_state": ["The learned potential PET-OMat, first guess at the structure, which DFT may not use (10 atoms): 9 s on 4 vCPUs (AMD EPYC).", "r²SCAN+U single point, 4 runs (spin-polarised): from 10 s (10 atoms, 4×4×4 k-mesh) to 15 s (20 atoms, 24 k-points, light settings) on 4 vCPUs (AMD EPYC), summing to 48 s.", "r²SCAN+U single point, 18 runs (spin-polarised): from 6 s (10 atoms, 150 k-points, light settings) to 48 s (20 atoms, 140 k-points) on 16 vCPUs, summing to 3.9 min.", "r²SCAN+U search for the lowest filling of the orbitals, 2 runs (spin-polarised, light settings): 7 s (10 atoms, 3×3×3 k-mesh) and 13 s (20 atoms, 12 k-points) on 4 vCPUs (AMD EPYC).", "r²SCAN+U relaxation (10 atoms, 5×5×5 k-mesh, spin-polarised, 8 steps): 17 s on 16 vCPUs (AMD EPYC).", "r²SCAN+U single point with band energies, 3 runs (20 atoms, spin-polarised): from 15 s (24 k-points, bands at 15 k-points) to 2.7 min (140 k-points, bands at 37 k-points) on 16 vCPUs, summing to 3.5 min.", "r²SCAN+U+SOC single point with band energies (20 atoms, 24 k-points, bands at 15 k-points): 23 s on 16 vCPUs (AMD EPYC).", "Together these used 2.2 vCPU-hours."]}}